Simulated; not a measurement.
{"material": "amorphous Hf₀.₉Ca₀.₁O₁.₉ on 4H-SiC", "family": "amorphous insulators on GaN and silicon carbide", "design": {"channel": "4H-SiC", "host": "Hf", "guest": "Ca", "share": 0.1, "nitrogen": 0}, "what": "one cell of amorphous Hf₀.₉Ca₀.₁O₁.₉", "formula": "Ca3Hf31O65", "method": "Quenched from the melt with the learned potential PET-MAD, which also gave the vibrations, and relaxed with its cell in r²SCAN (our DFT code). The gap with vibrations is from one snapshot, so its difference from the gap at rest is noisy. A gap is at Γ. It passes over one filled level for every 20 anions, and up to as many empty ones that are spread over fewer than ten atoms. The optical permittivity is from r²SCAN in VASP.", "check_against_measurements": {"summary": "Barriers for holes were compared with 18 photoemission values from three groups, mostly of simple oxides on GaN. A change of insulator within one group's values was 0.63 eV off, against 1.03 eV for predicting no change, but among the metal oxides alone it was hardly better than predicting no change. Barriers for electrons failed the same check (1.6 eV off, no better than no change), and oxynitrides, the interface's own dipole and the other properties are unchecked.", "properties": {"barrier for holes": {"bar": "missed, with an error in a change of 0.63 eV, where 0.5 was allowed and predicting no change gives 1.03", "least_change_taken_as_resolved": "0.65 eV"}}, "failed": {"barrier for electrons": "an error in a change of 1.63 eV, against a bar of 0.50 and 1.60 for predicting no change"}}, "known_limit": "Against 12 measured cases on GaN and SiC, ten of this method's conduction edges were within about 0.8 eV, as often high as low. MgO's was about 3 eV too low, and that of an oxide of Al and Ti 1.5 eV too high. So a change in the barrier for electrons between insulators was no better than predicting none.", "caveats": ["By our own rule, a cell is partly crystallised if its cations' strongest Bragg peak is over half a perfect crystal's. Glassy ones have 0.15 to 0.4 of it, and some lie between.", "The hybrid's gaps of these glasses can miss those of real films by about 2 eV either way. Silica's is 9.9 eV against a measured 8.9 (Afanas'ev and Stesmans, 2000), and MgO's barriers on GaN are 2.3 eV for holes and 0.1 for electrons, against a measured 1.2 and 2.8 (Supardan and colleagues, 2019)."], "quench_ps": 13.8, "partly_crystallised": false, "density_g_cm3": 8.513, "optical_permittivity_zz": 3.909, "gap_ev": {"r2scan": 4.637, "hse06": 5.719, "dielectric_dependent_pbe0": 6.532, "dielectric_dependent_pbe0_with_vibrations": 6.227}, "cations": {"Ca": {"anions_around": 5.333, "median_bond_angstrom": 2.435}, "Hf": {"anions_around": 6.484, "median_bond_angstrom": 2.119}}, "largest_force_left_ev_angstrom": 0.048, "structure_from_learned_potential": {"lattice_angstrom": [[10.911, 0.0, 0.0], [0.0, 10.911, 0.0], [0.0, 0.0, 10.911]], "sites_fractional": [["O", 0.2358, 0.5756, 0.8624], ["Hf", 0.2257, 0.3156, 0.3347], ["Hf", 0.7586, 0.0565, 0.2276], ["Hf", 0.8726, 0.5695, 0.0725], ["O", 0.2553, 0.3976, 0.6555], ["O", 0.5832, 0.9189, 0.623], ["O", 0.8953, 0.108, 0.7544], ["Hf", 0.9158, 0.8096, 0.3354], ["Hf", 0.6101, 0.5842, 0.9257], ["Hf", 0.1597, 0.4823, 0.0084], ["O", 0.4335, 0.7181, 0.5383], ["O", 0.4382, 0.9663, 0.4263], ["Hf", 0.6505, 0.8455, 0.9417], ["Hf", 0.0896, 0.9658, 0.0868], ["O", 0.8712, 0.4252, 0.1916], ["O", 0.4569, 0.2148, 0.0201], ["O", 0.057, 0.3285, 0.2758], ["O", 0.7492, 0.6973, 0.0185], ["Hf", 0.6157, 0.3167, 0.0148], ["O", 0.6684, 0.7083, 0.792], ["Hf", 0.4313, 0.517, 0.1948], ["Ca", 0.8759, 0.2409, 0.5251], ["O", 0.9142, 0.8016, 0.5312], ["O", 0.621, 0.1132, 0.3408], ["O", 0.1615, 0.1074, 0.1818], ["O", 0.7321, 0.4647, 0.0025], ["O", 0.5079, 0.7295, 0.0054], ["O", 0.6881, 0.2031, 0.6248], ["O", 0.2406, 0.9304, 0.5249], ["Hf", 0.02, 0.23, 0.8278], ["O", 0.4577, 0.4952, 0.6058], ["O", 0.2567, 0.8865, 0.2186], ["Hf", 0.1013, 0.8117, 0.5352], ["O", 0.5787, 0.5887, 0.2808], ["O", 0.3561, 0.1806, 0.2682], ["O", 0.7322, 0.2099, 0.1129], ["O", 0.1887, 0.6577, 0.5866], ["Hf", 0.2967, 0.2158, 0.6268], ["O", 0.1965, 0.8521, 0.9696], ["O", 0.784, 0.9226, 0.8339], ["O", 0.696, 0.9764, 0.059], ["O", 0.9781, 0.332, 0.6915], ["Hf", 0.465, 0.1094, 0.8638], ["O", 0.505, 0.9357, 0.8793], ["O", 0.583, 0.426, 0.8136], ["O", 0.9912, 0.5229, 0.943], ["Hf", 0.4019, 0.8885, 0.6072], ["O", 0.4703, 0.2139, 0.5213], ["O", 0.0738, 0.6842, 0.3728], ["Ca", 0.5492, 0.7857, 0.3467], ["O", 0.4766, 0.4818, 0.0112], ["O", 0.2896, 0.0816, 0.9404], ["Hf", 0.721, 0.5375, 0.4089], ["O", 0.2875, 0.6297, 0.0854], ["O", 0.5481, 0.3623, 0.1889], ["O", 0.0679, 0.5708, 0.158], ["O", 0.8523, 0.6347, 0.2882], ["O", 0.1599, 0.4618, 0.4353], ["O", 0.9158, 0.0535, 0.1047], ["Hf", 0.618, 0.0663, 0.5239], ["O", 0.0144, 0.8144, 0.1664], ["O", 0.7552, 0.8866, 0.2993], ["O", 0.7989, 0.0268, 0.5268], ["O", 0.0671, 0.9251, 0.3808], ["O", 0.2724, 0.3512, 0.9182], ["Hf", 0.516, 0.2668, 0.3379], ["Hf", 0.3363, 0.7276, 0.9166], ["Hf", 0.5887, 0.3516, 0.6306], ["Hf", 0.1929, 0.9759, 0.8112], ["O", 0.3009, 0.8274, 0.7574], ["Hf", 0.3765, 0.4496, 0.7995], ["Hf", 0.2604, 0.0148, 0.353], ["O", 0.052, 0.9036, 0.6955], ["Hf", 0.3181, 0.5617, 0.4949], ["O", 0.2734, 0.3922, 0.1604], ["Hf", 0.5849, 0.6474, 0.6407], ["O", 0.3872, 0.4148, 0.3696], ["Hf", 0.0, 0.5028, 0.3271], ["O", 0.8844, 0.2518, 0.9523], ["O", 0.2126, 0.1786, 0.4609], ["Hf", 0.804, 0.0873, 0.9374], ["O", 0.3264, 0.642, 0.3214], ["O", 0.1589, 0.1485, 0.7293], ["O", 0.6444, 0.1696, 0.8869], ["O", 0.876, 0.1703, 0.3077], ["O", 0.6963, 0.5047, 0.6079], ["O", 0.3651, 0.0514, 0.7054], ["Hf", 0.8699, 0.9423, 0.671], ["O", 0.4526, 0.627, 0.799], ["O", 0.4385, 0.2693, 0.7469], ["O", 0.0492, 0.0376, 0.9198], ["Hf", 0.2745, 0.2207, 0.0661], ["Hf", 0.935, 0.2548, 0.1477], ["Ca", 0.0607, 0.5001, 0.6421], ["O", 0.8901, 0.4602, 0.4636], ["O", 0.0923, 0.2914, 0.0268], ["O", 0.6388, 0.3693, 0.4341], ["O", 0.6725, 0.6967, 0.4842], ["Hf", 0.1841, 0.7171, 0.2184]]}, "structure_after_r2scan": {"lattice_angstrom": [[11.086, 0.08, -0.012], [0.08, 11.048, -0.048], [-0.012, -0.048, 10.659]], "sites_fractional": [["O", 0.2351, 0.5715, 0.8598], ["Hf", 0.2238, 0.3169, 0.3335], ["Hf", 0.7612, 0.057, 0.2265], ["Hf", 0.8715, 0.5671, 0.0707], ["O", 0.2618, 0.401, 0.6526], ["O", 0.579, 0.928, 0.5927], ["O", 0.9036, 0.1083, 0.759], ["Hf", 0.9114, 0.8029, 0.3328], ["Hf", 0.6058, 0.5895, 0.9324], ["Hf", 0.1612, 0.4795, 0.0114], ["O", 0.4297, 0.7179, 0.5405], ["O", 0.4075, 0.9476, 0.4009], ["Hf", 0.6536, 0.8473, 0.9396], ["Hf", 0.088, 0.9591, 0.0876], ["O", 0.877, 0.4226, 0.1858], ["O", 0.4571, 0.224, 0.0141], ["O", 0.0535, 0.3234, 0.2847], ["O", 0.7471, 0.6965, 0.0205], ["Hf", 0.6151, 0.3203, 0.0141], ["O", 0.6621, 0.7081, 0.7921], ["Hf", 0.4245, 0.5162, 0.2002], ["Ca", 0.8919, 0.2489, 0.5333], ["O", 0.915, 0.8043, 0.5343], ["O", 0.6185, 0.1096, 0.3388], ["O", 0.1586, 0.1027, 0.1827], ["O", 0.7277, 0.4683, 0.0071], ["O", 0.5043, 0.7404, 0.0047], ["O", 0.7034, 0.2171, 0.6251], ["O", 0.2283, 0.9317, 0.5359], ["Hf", 0.0281, 0.2269, 0.8368], ["O", 0.4582, 0.495, 0.6087], ["O", 0.2367, 0.8803, 0.2091], ["Hf", 0.0988, 0.8063, 0.5389], ["O", 0.5707, 0.5913, 0.2758], ["O", 0.3547, 0.1898, 0.2532], ["O", 0.7318, 0.2097, 0.1114], ["O", 0.1842, 0.6547, 0.596], ["Hf", 0.2988, 0.2184, 0.6271], ["O", 0.1941, 0.8499, 0.9619], ["O", 0.7862, 0.9243, 0.8321], ["O", 0.6964, 0.9797, 0.0584], ["O", 0.9971, 0.3376, 0.7012], ["Hf", 0.4696, 0.1114, 0.8596], ["O", 0.5233, 0.944, 0.8647], ["O", 0.5833, 0.4258, 0.8191], ["O", 0.9953, 0.5243, 0.9354], ["Hf", 0.4009, 0.8938, 0.5915], ["O", 0.4793, 0.2101, 0.5224], ["O", 0.0666, 0.6816, 0.3774], ["Ca", 0.5561, 0.7925, 0.3424], ["O", 0.4699, 0.4875, 0.0106], ["O", 0.3036, 0.0762, 0.9406], ["Hf", 0.7145, 0.5325, 0.4056], ["O", 0.2827, 0.628, 0.0856], ["O", 0.5453, 0.3644, 0.189], ["O", 0.0656, 0.5654, 0.1604], ["O", 0.8493, 0.631, 0.2838], ["O", 0.1597, 0.4633, 0.432], ["O", 0.9153, 0.0514, 0.102], ["Hf", 0.6386, 0.0787, 0.5248], ["O", 0.0065, 0.807, 0.162], ["O", 0.7574, 0.8893, 0.3006], ["O", 0.8116, 0.0321, 0.53], ["O", 0.0643, 0.9194, 0.3796], ["O", 0.2678, 0.3484, 0.9142], ["Hf", 0.5097, 0.262, 0.3344], ["Hf", 0.3343, 0.7261, 0.9149], ["Hf", 0.589, 0.3531, 0.6288], ["Hf", 0.2021, 0.9766, 0.807], ["O", 0.3158, 0.8314, 0.7576], ["Hf", 0.3831, 0.4469, 0.8062], ["Hf", 0.2394, 0.0058, 0.3527], ["O", 0.0555, 0.8973, 0.7049], ["Hf", 0.3116, 0.5558, 0.5039], ["O", 0.2685, 0.3935, 0.159], ["Hf", 0.579, 0.6454, 0.6387], ["O", 0.3843, 0.4105, 0.3738], ["Hf", 0.998, 0.4992, 0.3333], ["O", 0.8862, 0.2506, 0.9546], ["O", 0.221, 0.1775, 0.4581], ["Hf", 0.7993, 0.0932, 0.9351], ["O", 0.3151, 0.6349, 0.3259], ["O", 0.1648, 0.1485, 0.7268], ["O", 0.6452, 0.1756, 0.882], ["O", 0.874, 0.1706, 0.3111], ["O", 0.6914, 0.5044, 0.6065], ["O", 0.3697, 0.054, 0.6993], ["Hf", 0.8803, 0.944, 0.6749], ["O", 0.4517, 0.624, 0.8023], ["O", 0.4415, 0.2711, 0.7464], ["O", 0.0687, 0.0463, 0.9232], ["Hf", 0.2772, 0.216, 0.0648], ["Hf", 0.9367, 0.2517, 0.151], ["Ca", 0.0779, 0.5153, 0.7119], ["O", 0.8769, 0.4515, 0.4551], ["O", 0.0937, 0.2902, 0.0287], ["O", 0.6278, 0.3716, 0.4293], ["O", 0.6691, 0.6932, 0.4811], ["Hf", 0.1767, 0.7107, 0.2206]]}, "run_times": ["r²SCAN and HSE06 on the channel's crystal in our DFT code (8 atoms): 8 s on 16 vCPUs (Intel Xeon).", "melt, quench and vibrations of the glass with PET-MAD, 6 runs (99 atoms): 1,165 to 2,119 s each on 4 vCPUs (AMD EPYC, Intel Xeon).", "r²SCAN relaxation of the glass in our DFT code, 6 runs (99 atoms): 106 to 568 s each on 16 vCPUs (AMD EPYC, Intel Xeon).", "levels of the glass in our DFT code, once with HSE06 and twice with dielectric-dependent PBE0, 6 runs (99 atoms): 459 to 1,024 s each on 16 vCPUs (AMD EPYC, Intel Xeon).", "melt and quench of the insulator on the channel with PET-MAD, 10 runs (273 atoms): 563 to 1,640 s each on 16 vCPUs (AMD EPYC, Intel Xeon).", "r²SCAN relaxation of the stack in our DFT code, 10 runs (369 atoms): 246 to 694 s each on 16 vCPUs (AMD EPYC, Intel Xeon)."]}